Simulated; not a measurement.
{"formula": "Na2TlAg3Cl6", "space_group": "C2/m", "property": "Bader charges", "method": {"name": "r²SCAN+rVV10, with Bader's analysis of the density", "program": "our DFT code", "known_error": "In our tests on over 100 crystals, our DFT code's and VASP's mean charges of an element differed by 0.01 e in the median, and by about 0.3 e at most, in perchlorates, where our DFT code's match a calculation with all the electrons."}, "notes": ["Sites are numbered by element in the order of the structure's list, and are given only where an element's atoms differ by 0.05 e or more.", "A Bader charge is not an oxidation state: in a salt it's usually smaller, and in an alloy it also counts how the atoms share the space.", "Our own script averages the atoms' charges, and gives any maximum of the density on a bond between two like atoms of a non-metal or metalloid to those atoms.", "The values leave out spin–orbit coupling.", "The remaining notes are on the crystal's structure and ground state.", "r²SCAN+rVV10 puts Cu's and Ag's filled d levels too high, so such a compound's gap is typically 1 to 2 eV too narrow, and can close."], "values": {"mean_charges_e": {"Na": 0.88, "Tl": 0.69, "Ag": 0.61, "Cl": -0.72}, "charges_of_unlike_sites_e": {"Cl1": -0.76, "Cl2": -0.72, "Cl3": -0.67}, "mean_basin_volumes_Å3": {"Na": 9.4, "Tl": 27.7, "Ag": 19.7, "Cl": 28.2}}, "structure": {"cell": {"a": 17.184, "b": 4.016, "c": 8.124, "beta": 101.51}, "sites": [["Na", "4i", 0.3303, 0, 0.6593], ["Tl", "2a", 0, 0, 0], ["Ag", "2c", 0, 0, 0.5], ["Ag", "4i", 0.3378, 0, 0.169], ["Cl", "4i", 0.1663, 0, 0.5824], ["Cl", "4i", 0.1802, 0, 0.0954], ["Cl", "4i", 0.4974, 0, 0.2802]], "relaxed_in": "r²SCAN+rVV10", "starting_structure": "a calculated one from the Alexandria database"}, "ground_state": {"method": "r²SCAN+rVV10", "program": "our DFT code", "energy_above_hull_meV_per_atom": 41, "magnetic_order": "none"}, "run_times": {"this_property": ["Our DFT code, r²SCAN+rVV10 single point with Bader charges (12 atoms, 162 k-points): 12 s on 16 vCPUs (Intel Xeon)."]}}